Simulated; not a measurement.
{"formula": "Y5SbTe5", "space_group": "C2/m", "property": "orbital make-up of the electronic states", "method": {"name": "r²SCAN+rVV10, with Löwdin's projections of the states", "program": "our DFT code", "known_error": "In our tests on 61 crystals, our DFT code and VASP agreed within 0.05 eV on a centre and 1 point on a share nine times in ten, but another choice of orbitals often changes a share by 10 to 60% of itself, and typically moves a centre by 0.1 eV, or by 0.3 for an early metal's d and 0.7 for a metal's p."}, "notes": ["Our DFT code projects the states on free atoms' orbitals, made orthogonal by Löwdin's method, and our own script averages over energy, so counts and shares are approximate.", "A shell's centre is the mean energy of the middle 80% of its filled states, over all its element's atoms, and its marks are the means around their 10% and 90% points. Its count includes its share of the bonds, so a formally empty shell has one too.", "Energies are from the Fermi level, and states are counted down to −17 eV. A shell may have gaps between its marks, so its centre is a mean and needn't be a level. Weight in a distant band can pull a mark far out, and the centre too.", "Densities of states are of both spins, and are converged to about 5%, except beside narrow peaks and in dips. Those at the Fermi level are averaged over about 0.1 eV, so beside a steep edge they take in its tail.", "The rest of the states lies in shells that aren't named, such as most elements' outer s, or in no orbital, as between the atoms. Most metals' empty p shells aren't projected on, so their neighbours' counts and shares take in part of that weight.", "The d shell of Y is wide enough to take in part of the neighbours' states, so its weight in the filled states and at the Fermi level can be too high.", "These states are calculated without spin–orbit coupling, which would split Sb 5p and Te 5p."], "structure": {"cell": {"a": 13.679, "b": 6.145, "c": 8.643, "beta": 108.38}, "sites": [["Y", "2a", 0, 0, 0], ["Y", "4i", 0.3368, 0, 0.1689], ["Y", "4i", 0.3374, 0, 0.6684], ["Sb", "2b", 0, 0.5, 0], ["Te", "2d", 0, 0.5, 0.5], ["Te", "4i", 0.1648, 0, 0.3372], ["Te", "4i", 0.1658, 0, 0.8289]], "relaxed_in": "r²SCAN+rVV10", "starting_structure": "a calculated one from the Alexandria database"}, "values": {"filled_shells": {"Y 4d": {"electrons_per_atom": 2.1, "centre_eV": null, "lower_mark_eV": null, "upper_mark_eV": -0.5}, "Sb 5s": {"electrons_per_atom": 1.5, "centre_eV": -10.07, "lower_mark_eV": -10.2, "upper_mark_eV": -9.4}, "Sb 5p": {"electrons_per_atom": 3.9, "centre_eV": -3.12, "lower_mark_eV": -4.8, "upper_mark_eV": -2.2}, "Te 5s": {"electrons_per_atom": 1.7, "centre_eV": -12.2, "lower_mark_eV": -12.6, "upper_mark_eV": -11.5}, "Te 5p": {"electrons_per_atom": 4.6, "centre_eV": -3.81, "lower_mark_eV": -5.1, "upper_mark_eV": -2.4}}, "states_at_the_fermi_level_per_eV_per_atom": 0.32, "mean_states_per_eV_per_atom_in_ranges_from_the_fermi_level": {"−1.5 to 0 eV": 0.12, "−0.3 to 0 eV": 0.28, "0 to 0.3 eV": 0.36, "0 to 1.5 eV": 0.64}, "shares_at_the_fermi_level_percent": {"Y 4d": 84, "Te 5p": 9, "Sb 5p": 2, "the rest": 5}, "states_at_the_fermi_level_per_eV_per_atom_of_its_element": {"Y 4d": 0.59, "Sb 5s": 0.003, "Sb 5p": 0.072, "Te 5s": 0.002, "Te 5p": 0.061}}, "ground_state": {"method": "r²SCAN+rVV10", "program": "our DFT code", "energy_above_hull_meV_per_atom": 0, "magnetic_order": "none"}, "notes_on_the_results": {"notes": ["Part of Y 4d lies far down, among the s bands, which pull its lower mark down to −9.2 eV, and can pull its centre too, which comes out at −3.56 eV, so neither is given as a value.", "Within 1.5 eV of the Fermi level the density of states, per eV and atom and averaged over about 0.1 eV, is highest (1.10) at the upper end of that range. Unaveraged, it is under 0.002, as in a gap or a very light band, from about −1.48 to −1.08 eV."]}, "run_times": {"this_property": ["Our DFT code, r²SCAN+rVV10 single point with density of states (11 atoms, 245 k-points, 1,152-point k-mesh for the density of states): 65 s on 16 vCPUs (AMD EPYC)."]}}